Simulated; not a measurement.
{"formula": "PdBr4Cl", "space_group": "P-1", "property": "band gap", "method": {"name": "HSE06, without phonons or spin–orbit coupling", "program": "dft", "known_error": "In our one test on a magnet of a 4d or 5d metal HSE06's gap was about 2 eV wider than the measured one, and in 44 magnetic insulators of 3d metals it missed by 0.7 eV on average."}, "notes": ["Whether the gap is direct is judged in the zone of the magnetic cell, which is twice as large as the crystal's primitive cell and folds its bands.", "The remaining notes are on the crystal's structure and ground state.", "r²SCAN+rVV10 can choose the wrong magnetic order, or give one to a crystal that really has none."], "caution": "The crystal's structure or ground state is in some doubt; see the notes after the results.", "values": {"band_gap_eV": 1.45, "gap_type": "indirect", "least_direct_gap_eV": 1.5, "sizes_of_the_largest_moments_within_atomic_spheres_μB": {"Pd": 0.49, "Br": 0.2}}, "structure": {"cell": {"a": 6.282, "b": 6.315, "c": 9.436, "alpha": 100.03, "beta": 101.39, "gamma": 97.18}, "sites": [["Pd", "2i", 0.2194, 0.461, 0.398], ["Br", "2i", 0.0029, 0.1825, 0.1857], ["Br", "2i", 0.067, 0.3037, 0.6114], ["Br", "2i", 0.2771, 0.5401, 0.1293], ["Br", "2i", 0.476, 0.7562, 0.583], ["Cl", "2i", 0.4936, 0.838, 0.1134]], "relaxed_in": "r²SCAN+rVV10", "starting_structure": "a calculated one from the Alexandria database"}, "ground_state": {"method": "r²SCAN+rVV10", "program": "dft", "energy_above_hull_meV_per_atom": 90, "band_gap_eV": 0.61, "magnetic_order": "antiferromagnetic", "kind_of_order_is_decided_in_this_method": false}, "notes_on_the_results": {"notes": ["The remaining notes are on the crystal's structure and ground state.", "The crystal's relaxation began in space group C2/c with 12 atoms in the primitive cell, and didn't keep that symmetry.", "The magnetic order is undecided, since the lowest states are too close to rank with confidence.", "The pattern of the opposed spins is in doubt, since the order that was lowest in rougher runs seems to lack a change of structure by which the ground state gained. The gap depends on the order: in r²SCAN+rVV10 and on the same k-points, another state, with a net moment of 1.0 μB per formula unit, has a gap that is 0.09 eV narrower."]}, "run_times": {"this_property": ["HSE06 single point with band energies (24 atoms, 12 k-points, bands at 7 k-points, spin-polarised): 84 s on 32 vCPUs (Intel Xeon)."]}}